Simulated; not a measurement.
{"formula": "CaAg3", "space_group": "P6_3/mmc", "property": "relaxed structure and formation energy", "method": {"name": "r²SCAN", "program": "dft", "known_error": "On alloys and other crystals with few anions or none in our tests, it missed measured formation enthalpies by 0.05 eV per atom and volumes by 1.5% on average. Its competing phases and elements may have used any of our builds. Put on one zero, their energies agreed within 0.13 meV per atom in nine of ten, but about one magnetic run in fifty ended in another state."}, "notes": ["A learned potential took the relaxation's first steps, and DFT finished it. No distortion of lower symmetry was looked for, except any that an order of spins or orbitals brings, so the crystal may be unstable against one.", "The hull is built from a list of measured and predicted phases of these elements, in the same method. Most of those were relaxed by a learned potential and then loosely by DFT, which in a few left the potential's cell as it was.", "In our tests the cohesive energies of 22 transition metals missed by 0.4 eV per atom on average, and a compound carries its elements' errors in proportion.", "The states at the Fermi level are averaged over about 0.1 eV.", "The formation energy is relative to fcc Ca and fcc Ag."], "caution": "Some of these results are doubtful; see the notes after them.", "values": {"formation_energy_eV_per_atom": -0.174, "energy_above_hull_meV_per_atom": 60, "cohesive_energy_eV_per_atom": 2.85, "band_gap_eV": 0.0, "states_at_fermi_level_per_eV_per_atom": 0.34, "unenhanced_sommerfeld_coefficient_mJ_per_K2_per_mol_of_atoms": 0.81, "density_g_per_cm3": 7.26, "volume_Å3_per_atom": 20.8, "magnetic_order": "none", "dimensions_of_bonding": 3, "is_polar": false, "nearest_neighbours_Å": {"Ag–Ag": 2.9, "Ca–Ag": 3.12}, "neighbours": {"Ca": "12 Ag (6 at 3.12 and 6 at 3.14 Å) [anticuboctahedron]", "Ag": "8 Ag (2 at 2.90, 4 at 2.96 and 2 at 3.38 Å) and 4 Ca (2 at 3.12 and 2 at 3.14 Å) [anticuboctahedron]"}, "lowest_mixture_of_other_formulas": [{"formula": "Ca2Ag7", "space_group": "Cmcm", "share_of_atoms": 0.75, "formation_energy_eV_per_atom": -0.218, "structure_is_from": "the Materials Project"}, {"formula": "CaAg2", "space_group": "Imma", "share_of_atoms": 0.25, "formation_energy_eV_per_atom": -0.28, "structure_is_from": "the Materials Project"}], "energy_above_that_mixture_meV_per_atom": 60}, "structure": {"cell": {"a": 6.277, "c": 4.877}, "sites": [["Ca", "2c", "1/3", "2/3", 0.25], ["Ag", "6h", 0.8459, 0.6918, 0.25]], "relaxed_in": "r²SCAN", "before_relaxation": {"source": "a calculated one from the Alexandria database", "space_group": "P6_3/mmc", "cell": {"a": 6.324, "c": 4.929}, "sites": [["Ca", "2c", "1/3", "2/3", 0.25], ["Ag", "6h", 0.8441, 0.6882, 0.25]]}}, "notes_on_the_results": {"notes": ["Another structure of this formula, one from Alexandria in space group R-3m, lies 44 meV per atom below the crystal. That structure has a formation energy of −0.218 eV per atom and 21.3 Å³ per atom, and is listed with 12 atoms in its primitive cell. On its own mesh of k-points, that structure's gap is zero in r²SCAN.", "The relaxed crystal is itself among the listed phases, one built by analogy with a form of MgAg₃.", "No lower state came from starting with parallel spins."]}, "run_times": {"relaxation_and_ground_state": ["The learned potential PET-MAD, first guess at the structure, which DFT may not use (8 atoms): 14 s on 4 vCPUs (Intel Xeon).", "r²SCAN single point, 5 runs (8 atoms): from 11 s (252 k-points, light settings) to 19 s (640 k-points) on 4 vCPUs (Intel Xeon), summing to 74 s.", "r²SCAN relaxation (8 atoms, 288 k-points, 7 steps): 27 s on 4 vCPUs (Intel Xeon).", "r²SCAN relaxation (8 atoms, 640 k-points, 5 steps): 11 s on 16 vCPUs (Intel Xeon).", "r²SCAN single point with band energies (8 atoms, 392 k-points, bands at 148 k-points): 10 s on 16 vCPUs (Intel Xeon).", "Together these used 13 vCPU-minutes."]}}